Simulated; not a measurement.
{"formula": "TlCd(NO2)3", "space_group": "R3", "property": "Bader charges", "method": {"name": "r²SCAN, with Bader's analysis of the density", "program": "our DFT code", "known_error": "In our tests on over 100 crystals, our DFT code's and VASP's mean charges of an element differed by 0.01 e in the median, and by about 0.3 e at most, in perchlorates, where our DFT code's match a calculation with all the electrons."}, "notes": ["A Bader charge is not an oxidation state: in a salt it's usually smaller, and in an alloy it also counts how the atoms share the space.", "Our own script averages the atoms' charges, and gives any maximum of the density on a bond between two like atoms of a non-metal or metalloid to those atoms.", "The values leave out spin–orbit coupling.", "The remaining notes are on the crystal's structure and ground state.", "The gap of an oxide of Zn, Cd, In or tetravalent Sn in r²SCAN is often half the real one.", "With spin–orbit coupling a gap in r²SCAN is usually too narrow, so it needn't be nearer the real one than the gap without."], "caution": "The crystal's structure or ground state is in some doubt; see the notes after the results.", "structure": {"cell": {"a": 7.615, "c": 9.151}, "sites": [["Tl", "3a", 0, 0, 0], ["Cd", "3a", 0, 0, 0.4758], ["N", "9b", 0.1699, 0.7814, 0.32], ["O", "9b", 0.0013, 0.7671, 0.2945], ["O", "9b", 0.1119, 0.3764, 0.4265]], "relaxed_in": "r²SCAN", "starting_structure": "a calculated one from the Materials Project"}, "values": {"mean_charges_e": {"Tl": 0.9, "Cd": 1.32, "N": 0.48, "O": -0.61}, "mean_basin_volumes_Å3": {"Tl": 28.8, "Cd": 14.3, "N": 8.9, "O": 13.9}}, "ground_state": {"method": "r²SCAN", "program": "our DFT code", "energy_above_hull_meV_per_atom": 106, "magnetic_order": "none"}, "notes_on_the_results": {"notes": ["The remaining notes are on the crystal's structure and ground state.", "Learned potentials relaxed some other structures of this formula and put them higher, and DFT didn't calculate them, so one may still be lower."]}, "run_times": {"this_property": ["Our DFT code, r²SCAN single point with Bader charges (11 atoms, 250 k-points): 16 s on 4 vCPUs (AMD EPYC)."]}}